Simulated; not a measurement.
{"subject": "Diffusion of one Zn adatom on Rh(111)", "series": ["Adatoms on Rh(111), in which the adatom changes", "Zn adatoms on metals' close-packed faces, in which the substrate's metal changes"], "substrate": "The cell has Rh₆₄ and one adatom, in 10.69 × 10.69 Å at 60°, and is 22.1 Å high. It was cut from the fcc crystal (a = 3.780 Å in PBEsol), with close-packed rows along x, and its lowest 32 atoms are held. The clean slab was relaxed in each semilocal method, also from one random shake, which found nothing lower by over 0.02 eV. No other reconstruction was tried, whatever the real face does.", "method": {"PBEsol": "Plane-wave PAW in the DFT code, with a cutoff of 420 eV (the middle of a smooth one), 3 × 3 k-points centred on Γ, Gaussian smearing of 0.15 eV extrapolated to zero, and a dipole correction. Sites and saddles were run without spin, unless a test of each found a lower magnetic state. Each site and saddle is converged to 0.03 eV/Å on DFT's own forces, and each saddle's DFT curvature along its path is negative or nearly zero, unless a doubt says otherwise. Forces had an SCF tolerance of 1e-6 eV an atom, which is looser than the default. Each energy had the default, and the program's search for lower electronic states. In a magnetic slab that search keeps the order of the slab's moments.", "r²SCAN+rVV10": "Converged in the same way at its own lattice constant (+0.2%), with a cutoff of 450 eV. Its points began at PBEsol's, and it had no search of its own for other sites or paths.", "RPBE": "Converged in the same way at its own lattice constant (+1.9%), with a cutoff of 420 eV. Its points began at PBEsol's, and it had no search of its own for other sites or paths.", "search": "The learned potential PET-MAD-S v1.6.0, corrected to this case's 11 PBEsol points, proposed the structures. From 6 unlike places it found 2 sites and traced 1 path between sites, and 4 exchanges with one surface atom, of which DFT followed the lowest if it came within about 0.6 eV of the hops. Every energy here is DFT's, but which sites a saddle joins, and the stability of each point in other directions, rest on that corrected potential. An exchange that DFT didn't follow can still end far below the adatom's lowest site.", "left_out": "The energies have no zero-point or thermal part, and no spin–orbit coupling. The cell is neutral, and the surface has no defects but those named."}, "known_errors": ["Against 87 measured barriers on flat faces, mostly of metals, r²SCAN+rVV10's median error is 26% (0.08 eV), more often too high than too low, which misses our mark of 20%. Between cases that share an adatom or a substrate and differ by over 0.1 eV, it has the right order in 169 of 186 pairs, with a mean error of 47% of the mean difference. The measurements have errors too, and those of different laboratories sometimes differ severalfold. On the 67 that all three have, the median errors are 25% in r²SCAN+rVV10, 26% in PBEsol and 19% in RPBE.", "Against 26 measured adsorption energies of metal atoms, nearly all on metals, r²SCAN+rVV10's median error is 26% (0.53 eV; always guessing the measured median gives 15%), and it binds too strongly in 21. That misses our mark of 10%.", "A harder search from other starts, begun on another potential, was made for 24 random cases of this sort. It changed none of 31 barriers by over 0.03 eV, and 2 more had a value in only one of the searches. Rearranged structures are only met by chance, and it met one over 0.1 eV below the usual search's lowest in 1 of those cases. In one its lowest site was 1.6 eV (20%) higher.", "In 15 random cases on flat metals, two more layers with a finer k-mesh and more vacuum changed barriers by a mean of 0.01 eV (2% of their mean size) and at most 0.03 eV, and adsorption energies by a mean of 0.04 eV (1% or less of their mean size) and at most 0.14 eV. In 1 case the larger cell gave no barrier. In one more the two cells' lowest sites were unlike structures, 2.8 eV apart.", "In 11 random cases on flat metals, a wider cell changed barriers by a mean of 0.01 eV (3% of their mean size) and at most 0.07 eV, and adsorption energies by a mean of 0.04 eV (1% of their mean size) and at most 0.11 eV. In one more the two cells' lowest sites were unlike structures, 1.1 eV apart."], "meanings": "An adsorption energy is from the clean slab and the free atom, and is negative where the atom binds. A barrier for hopping is the highest saddle on the lowest route that was found from the adatom's lowest site to a copy of it, less that site's energy. A structure counts as rearranged, and not as a site, if an atom of the slab has left its place, or if the adatom lies over 2 Å below where it would touch the slab from above (by covalent radii).", "doubts": ["Some of these results are doubtful; see the notes after them."], "energies_eV": {"barrier for hopping, in the easiest direction": {"PBEsol": 0.112, "r²SCAN+rVV10": 0.107, "RPBE": 0.084}, "adsorption energy": {"PBEsol": -2.002, "r²SCAN+rVV10": -2.099, "RPBE": -1.234}}, "agreement_between_methods": ["The barrier for hopping spans 0.028 eV among these 3 methods, or 28% of their mean size.", "The adsorption energy spans 0.865 eV among these 3 methods, or 49% of their mean size.", "They agree on the sign of each energy that more than one of them gives."], "rates_per_second": {"about": "At 25, 100, 250 and 400 °C, for crossing one copy of that saddle from the site that its barrier counts from, by transition-state theory with no tunnelling or recrossing. Every method takes PBEsol's prefactors, which treat the adatom alone, on a held slab, as a quantum harmonic oscillator. The prefactors haven't been checked against measurements, and an error of 0.1 eV in a barrier changes a rate 49-fold at 25 °C and 5.6-fold at 400 °C.", "hopping, in the easiest direction": {"prefactor": "1.9e12, 1.9e12, 1.9e12, 1.9e12 (from vibrations of 2.6, 2.6 and 5.6 THz at the site, and 3.6 and 5.7 THz across the saddle)", "note": "The barrier is under 3 kT from 100 °C in RPBE, and from 250 °C in PBEsol and r²SCAN+rVV10. The motion is then no longer by separate hops, and the rate is only a scale.", "PBEsol": "2.5e10, 5.9e10, 1.6e11, 2.8e11", "r²SCAN+rVV10": "3.0e10, 6.9e10, 1.8e11, 3.0e11", "RPBE": "7.3e10, 1.4e11, 3.0e11, 4.5e11", "fastest_over_slowest": "3, 2.4, 1.9, 1.6"}}, "routes_in_PBEsol": {"barrier for hopping, in the easiest direction": "Routes of this height span the whole plane. On the corrected potential one of them has 2 moves, of 1.5 and 1.5 Å, and advances by (-2.7, 0.0) Å."}, "sites_and_saddles_in_PBEsol": {"lowest site": {"place": "an hcp hollow (above an atom of the second layer)", "nearest_neighbours_A": "3 Rh at 2.49", "height_over_the_clean_slab's_outermost_atom_A": 1.93, "most_displaced_atom_of_the_slab": "Rh, by 0.06 Å", "adatom's_Bader_charge_e": 0.34, "adatom's_Hirshfeld_moment_muB": 0.0, "change_in_the_work_function_eV": -0.45, "atoms_around_the_adatom_A": "Zn 0.00 0.00 0.00; Rh 1.38 0.80 -1.91; Rh -1.38 0.80 -1.91; Rh 0.00 -1.60 -1.91; Rh 0.00 3.10 -1.93; Rh -2.68 -1.55 -1.93; Rh 2.68 -1.55 -1.93; Rh 0.00 0.00 -4.06"}, "saddle of the hop": {"energy_over_the_lowest_site_eV": 0.112, "place": "a bridge", "nearest_neighbours_A": "2 Rh at 2.42", "height_over_the_clean_slab's_outermost_atom_A": 1.98, "most_displaced_atom_of_the_slab": "Rh, by 0.07 Å", "adatom's_Bader_charge_e": 0.34, "adatom's_Hirshfeld_moment_muB": 0.0, "change_in_the_work_function_eV": -0.48, "adatom's_rough_share_of_the_motion_along_the_path": 0.99, "atoms_around_the_adatom_A": "Zn 0.00 0.00 0.00; Rh 1.41 -0.02 -1.97; Rh -1.41 -0.02 -1.97; Rh 0.00 2.29 -1.94; Rh 0.00 -2.33 -1.94; Rh -2.68 2.31 -1.97; Rh 2.68 2.31 -1.97; Rh 2.69 -2.34 -1.97; Rh -2.69 -2.34 -1.97; Rh 0.00 -0.79 -4.11"}, "other site 1": {"energy_over_the_lowest_site_eV": 0.014, "place": "an fcc hollow (above no atom of the second layer)", "nearest_neighbours_A": "3 Rh at 2.50", "height_over_the_clean_slab's_outermost_atom_A": 1.95, "most_displaced_atom_of_the_slab": "Rh, by 0.05 Å", "adatom's_Bader_charge_e": 0.34, "adatom's_Hirshfeld_moment_muB": 0.0, "change_in_the_work_function_eV": -0.47, "atoms_around_the_adatom_A": "Zn 0.00 0.00 0.00; Rh 0.00 1.59 -1.92; Rh -1.38 -0.80 -1.92; Rh 1.38 -0.80 -1.92; Rh 2.68 1.55 -1.94; Rh -2.68 1.55 -1.94; Rh 0.00 -3.09 -1.94"}}, "clean_surface": {"work_function_eV": {"PBEsol": 5.29, "r²SCAN+rVV10": 5.21, "RPBE": 4.95}, "top_layer's_d_band_centre_from_the_Fermi_level_eV": {"PBEsol": {"Rh": -1.87}}, "largest_Hirshfeld_moment_of_an_atom_muB": {"PBEsol": 0.0, "r²SCAN+rVV10": 0.5, "RPBE": 0.0}}, "free_atom": {"moment_muB": {"PBEsol": 0.0, "r²SCAN+rVV10": 0.0, "RPBE": 0.0}}, "notes_on_the_results": {"doubts": ["The clean slab is magnetic in r²SCAN+rVV10 (up to 0.50 μB on an atom), but not in PBEsol and RPBE. That magnetism may be an error of the functional, which its values then carry."]}, "run_times": ["r²SCAN+rVV10 relaxation of a bulk metal in the DFT code (1 atoms): 9 s on 8 vCPUs (AMD EPYC).", "r²SCAN+rVV10 relaxation of a clean slab (64 atoms): 1,197 s on 16 vCPUs (AMD EPYC).", "PBEsol relaxation of a bulk metal in the DFT code (1 atoms): 8 s on 8 vCPUs (AMD EPYC).", "PBEsol relaxation of a clean slab, 2 runs (64 atoms): 31 to 162 s each on 16 vCPUs (AMD EPYC).", "search for sites and paths on the learned potential PET-MAD-S v1.6.0 (65 atoms): 176 s on 8 vCPUs (AMD EPYC).", "PBEsol single points that steer the search in the DFT code, 2 runs (65 atoms): 10 to 14 s each on one H100.", "search for sites and paths on the learned potential PET-MAD-S v1.6.0, corrected to the DFT points so far, 2 runs (65 atoms): 184 to 213 s each on 8 vCPUs (AMD EPYC, Intel Xeon).", "PBEsol points that settle a minimum, and its search for lower states, in the DFT code, 2 runs (65 atoms): 33 to 43 s each on one H100.", "PBEsol points that settle a saddle, and its search for lower states, in the DFT code (65 atoms): 34 s on one H100.", "PBEsol single point of a clean slab, with the search for lower states, in the DFT code (64 atoms): 168 s on 16 vCPUs (AMD EPYC).", "PBEsol states of a free atom in the DFT code (1 atoms): 11 s on 8 vCPUs (AMD EPYC).", "PBEsol single points for the adatom's vibrations in the DFT code, 2 runs (65 atoms): 18 to 22 s each on one H100.", "r²SCAN+rVV10 single point of a clean slab, with the search for lower states, in the DFT code (64 atoms): 282 s on 16 vCPUs (AMD EPYC).", "r²SCAN+rVV10 states of a free atom in the DFT code (1 atoms): 23 s on 8 vCPUs (AMD EPYC).", "r²SCAN+rVV10 points that settle a minimum, and its search for lower states, in the DFT code, 2 runs (65 atoms): 29 to 31 s each on one H100.", "r²SCAN+rVV10 points that settle a saddle, and its search for lower states, in the DFT code (65 atoms): 36 s on one H100.", "RPBE relaxation of a bulk metal in the DFT code (1 atoms): 8 s on 8 vCPUs (AMD EPYC).", "RPBE relaxation of a clean slab, 2 runs (64 atoms): 42 to 255 s each on 16 vCPUs (AMD EPYC).", "RPBE single point of a clean slab, with the search for lower states, in the DFT code (64 atoms): 211 s on 16 vCPUs (AMD EPYC).", "RPBE states of a free atom in the DFT code (1 atoms): 7 s on 8 vCPUs (AMD EPYC).", "RPBE points that settle a minimum, and its search for lower states, in the DFT code, 2 runs (65 atoms): 29 to 31 s each on one H100.", "RPBE points that settle a saddle, and its search for lower states, in the DFT code (65 atoms): 37 s on one H100."]}